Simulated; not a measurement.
{"what": "the Si 2p, Ge 2p and O 1s XPS lines at a defect", "defect": "a vacancy of Ge", "place": "2.1 Å into the Si₀.₇₅Ge₀.₂₅ from interface 1, strained Si₀.₇₅Ge₀.₂₅(001) under SiO₂", "stack": "SiO₂ on strained Si₀.₇₅Ge₀.₂₅(001)", "series": ["XPS lines: the Ge vacancy in a stack of SiO₂ on strained Si₀.₇₅Ge₀.₂₅(001), by its depth at interface 1, strained Si₀.₇₅Ge₀.₂₅(001) under SiO₂"], "model": "The clean cell has 208 atoms and is 10.9 × 10.9 Å in the plane. It repeats 18 Å of Si₀.₇₅Ge₀.₂₅ and 12 Å of amorphous SiO₂, with no vacuum. In the plane the Si₀.₇₅Ge₀.₂₅ has r²SCAN's lattice constant of Si (a = 5.444 Å). The alloy is ordered, but its atoms that bond to the film's anions are all Si, and so are those that bear H. Its band edges are those of a 16-atom cell of another order, which in r²SCAN lay within 0.06 eV (about 10% of the gap) of the mean of six random 64-atom ones. The film is one small, fully bonded network of about 2.2 g/cm³, which stands in for the glass. The channel's atoms with one, two and three bonds to O number 2, 5 and 2 at interface 1, and 2, 5 and 0 at interface 2. The cell has the bonds of a model of SiO₂ on Si(001). That is one of 48 networks that were annealed by switching bonds under a model of springs, with six H atoms on chosen sorts of site. The learned potential PET-MAD relaxed the lowest, and r²SCAN chose among eight for a low energy, a clean gap, a small field in the channel and a usual density. The cell was aged until 47 anneals and pushes with PET-MAD proposed nothing that r²SCAN put 0.01 eV lower. r²SCAN then relaxed its atoms and its period. A real interface has many local structures, and this is only one. The disorder of so small a cell leaves a built-in field of about 0.5 V/nm in the film, in HSE06, which shifts its levels with depth. The alloy's order has two planes of pure Si and two of half Ge in turn, which a trend with depth will follow. The three planes beside interface 2 have no Ge.", "method": "XPS binding energies by ΔSCF in VASP 6.6.1, with plane waves to 420 eV and PAW potentials, in the screened hybrid HSE06, the meta-GGA r²SCAN and the GGA PBEsol, each self-consistent. A binding energy is the total energy with one core electron taken from one atom, less the ground state's, with the atoms held. The valence electrons relax about the hole. The hole is spherical and has no spin, and the other core electrons are frozen, so there are no multiplets, spin–orbit splittings, satellites or widths. The structures were relaxed beforehand in our DFT code's HSE06. The runs have the one k-point (¼, ¼, ¼). The electron leaves the cell, and the hole's periodic images are removed by this study's own solution of Komsa and Pasquarello's model, with the layers' calculated optical permittivities. That leaves a lone hole at its nearest interface, with the thick layer on each side going on for ever, and with any layer of under 8.5 Å between them as it is. No layer has free carriers. The defect has the lowest form that a search found near its site, from starts that were built by rule or proposed by learned potentials. It's named as it was built, and its bonds show what it became. Only a few of the added and near atoms have a hole. Most near ones were picked for a bond to an added atom or for the largest change of their potential in our DFT code, so they aren't typical. Each charge has the spin that a search for lower electronic states found in our DFT code, and keeps it with the hole. Of the charges that stayed at the defect, those given are up to three that HSE06 has lowest as the Fermi level crosses the gap of Si₀.₇₅Ge₀.₂₅, with the one at its top, and the neutral one of a bare O vacancy. None under −4 was tried, and those over +4 only for some impurities and added protons. The defect's own images are removed by that model too, with static permittivities, and its cell is lined up with the clean stack at the far atoms. The PAW files are Ge_d_GW, H, O and Si_GW. VASP's warning from BRMIX comes once, as a charged cell's run starts from neutral atoms' densities, and is harmless there. Where mixing didn't settle, a run went on by direct minimisation, and any error from FEXCP is that first try's.", "known_errors": "Against measurements, this study's HSE06 values (r²SCAN's at metals) were off on average by 0.32 eV (28.4%) in 55 shifts of atoms at interfaces or defects (with the right sign in 50 of the 51 of 0.3 eV or more), 0.33 eV (12.1%) in 16 shifts between layers (with the right sign in 16 of the 16 of 0.3 eV or more) and 0.42 eV (42% of a typical shift of 1 eV) in 38 lines counted from another element's or from a metal's Fermi level. Our marks are 25% with nine right signs in ten for each of the first two groups, and 0.5 eV for the third. By those, the first misses. Without GeO₂'s values, whose miss led us to change Ge's PAW file, the first group was 0.29 eV (26.6%) off, and the first misses. 49 more measured values have no calculated one. A measured peak's assignment to a bonding is itself often inferred, and some were measured on another shell, as Ga's and Ge's 3d. Of the shifts in the first two groups, Si's 36 were 0.20 eV (10.8%) off; Ge's 5 were 0.70 eV (39%) off, too small; O's 12 were 0.50 eV (32.1%) off. As a test of the frozen core, HSE06's shifts between gas molecules were set against all-electron ΔSCF in PySCF: Si 2p was, on average over 5 shifts, 0.26 eV (12%) too large; Ge 2p was, on average over 4 shifts, 0.04 eV (1%) too large; O 1s was, on average over 15 shifts, 0.02 eV (1%) off. In r²SCAN, a cell of twice the area moved six shifts in three clean stacks by up to 0.04 eV (4% of a shift of 1 eV), and a 4 × 4 mesh of k-points by up to 0.01. A shift between two layers includes this model's interface dipole. Its error can only be judged from the band offsets, which have the functional's own error too. Over this study's defects the size checks average 0.02, 0.03 and 0.07 eV at charges 0, ±1 and ±2 (about 9, 3 and 6% of the initial-state changes), though far-reaching forms have none. At ±3 and ±4, where few have one, the correction for the defect's images averages 0.4 eV (25%). No higher charge has one, so those are the least sure. ", "notes": ["With the defect in charge 0, a neighbouring Si has moved into the vacant site.", "With the defect in charge −1, a neighbouring Si has moved into the vacant site.", "An unpaired electron splits the lines of the atoms that it lies on, and the values are of the mean."], "conventions": "A shift is positive where the binding energy is higher, and counts from a layer's mean line in the clean stack: Si 2p and Ge 2p from that of the Si₀.₇₅Ge₀.₂₅ and O 1s from that of the amorphous SiO₂. A mean line is that of the layer's regular inner atoms, with their mean initial state and the mean screening of up to three of them. A shift's initial-state part is that of the core's Kohn–Sham level in the ground state, and its final-state part is the rest, which comes from how the hole is screened. Each binding energy is calculated as a difference from the same line in a gas, and put on an absolute scale by the measured Si 2p at 107.3 eV in SiH₄ (as given in Ozaki, arXiv:1607.05544, 2016) and O 1s at 539.9 eV in H₂O (as given in Huang, J. Chem. Theory Comput., 20, 7990, 2024). A shift uses no measured value. The valence edge of Si₀.₇₅Ge₀.₂₅ is its bulk's, at the layer's middle in the clean stack, in each functional's own bands, and a crystal's includes spin–orbit coupling. Its distance from this cell's last filled level is our DFT code's, with r²SCAN's for PBEsol. A measurement from the Fermi level is higher by that level's height over the edge. An IAO charge is an atom's charge in our DFT code's intrinsic atomic orbitals, in HSE06, without the hole. Atoms keep their numbers in the clean stack. A depth counts from the plane that divides two layers, which an interface's own atoms can lie on either side of. Both interfaces are strained Si₀.₇₅Ge₀.₂₅(001) under SiO₂. Added atoms follow the last. A change is an atom's binding energy with the defect, less its own in the clean stack. Places in Å count from the defect's centre, with z across the layers. A size check is what a cell of twice the area, relaxed again, would add to a line's initial-state part, going by the potential at that atom in our DFT code's HSE06. The values don't include it.", "mean_lines_of_the_clean_stack": [{"line": "Si 2p", "layer": "Si₀.₇₅Ge₀.₂₅", "inner_atoms": 56, "of_which_a_hole_counts_in_the_mean": 1, "shift_eV": "the zero", "Si 2p binding energy from the valence edge of Si₀.₇₅Ge₀.₂₅, eV": {"HSE06": 99.41, "r²SCAN": 99.53, "PBEsol": 99.84}, "standard_deviation_of_their_initial_state_shifts_in_PBEsol_eV": 0.09, "slope_of_the_layer's_initial_state_shifts_along_z_in_PBEsol_eV_per_nm": -0.04, "part of the line that is screening by the other layers, in the continuum model, eV": 0.02}, {"line": "Ge 2p", "layer": "Si₀.₇₅Ge₀.₂₅", "inner_atoms": 16, "of_which_a_hole_counts_in_the_mean": 1, "shift_eV": "the zero", "Ge 2p binding energy from the valence edge of Si₀.₇₅Ge₀.₂₅, less that of gaseous GeH₄ from the vacuum, eV": {"HSE06": -7.94, "r²SCAN": -7.82, "PBEsol": -7.57}, "standard_deviation_of_their_initial_state_shifts_in_PBEsol_eV": 0.03, "slope_of_the_layer's_initial_state_shifts_along_z_in_PBEsol_eV_per_nm": -0.04, "part of the line that is screening by the other layers, in the continuum model, eV": 0.03}, {"line": "Si 2p", "layer": "amorphous SiO₂", "inner_atoms": 17, "of_which_a_hole_counts_in_the_mean": 3, "shift_eV": {"HSE06": 4.19, "r²SCAN": 4.3, "PBEsol": 3.9}, "Si 2p binding energy from the valence edge of Si₀.₇₅Ge₀.₂₅, eV": {"HSE06": 103.6, "r²SCAN": 103.83, "PBEsol": 103.75}, "standard_deviation_of_their_initial_state_shifts_in_PBEsol_eV": 0.22, "slope_of_the_layer's_initial_state_shifts_along_z_in_PBEsol_eV_per_nm": 0.67, "part of the line that is screening by the other layers, in the continuum model, eV": -0.24}, {"line": "O 1s", "layer": "amorphous SiO₂", "inner_atoms": 28, "of_which_a_hole_counts_in_the_mean": 3, "shift_eV": "the zero", "O 1s binding energy from the valence edge of Si₀.₇₅Ge₀.₂₅, eV": {"HSE06": 532.59, "r²SCAN": 532.88, "PBEsol": 533.03}, "standard_deviation_of_their_initial_state_shifts_in_PBEsol_eV": 0.15, "slope_of_the_layer's_initial_state_shifts_along_z_in_PBEsol_eV_per_nm": 0.67, "part of the line that is screening by the other layers, in the continuum model, eV": -0.24}], "the_same_atoms_in_the_clean_stack": [{"atom": "Si84", "place": "3.6 Å into the Si₀.₇₅Ge₀.₂₅ from interface 1", "bonds_angstrom": {"Si79": 2.316, "Si92": 2.348, "Si76": 2.376, "Ge95": 2.393}, "iao_charge": 0.02, "Si 2p shift, eV": {"HSE06": 0.02, "r²SCAN": 0.02, "PBEsol": 0.02}, "parts_of_PBEsol's_shift_eV": {"initial_state": -0.01, "final_state": 0.03}}, {"atom": "Ge103", "place": "0.5 Å into the Si₀.₇₅Ge₀.₂₅ from interface 1", "bonds_angstrom": {"Si105": 2.394, "Si96": 2.396, "Si125": 2.455, "Ge95": 2.489}, "iao_charge": -0.24, "Ge 2p shift, eV": {"HSE06": 0.13, "r²SCAN": 0.1, "PBEsol": 0.1}, "parts_of_PBEsol's_shift_eV": {"initial_state": 0.0, "final_state": 0.1}}, {"atom": "O203", "place": "0.4 Å into the amorphous SiO₂ from interface 1", "bonds_angstrom": {"Si123": 1.609, "Si98": 1.627}, "bond_angles_degrees": [155], "iao_charge": -0.91, "O 1s shift, eV": {"HSE06": -0.97, "r²SCAN": -0.96, "PBEsol": -0.96}, "parts_of_PBEsol's_shift_eV": {"initial_state": -0.06, "final_state": -0.9}}], "with_the_defect": [{"charge": "0", "net_spin_moment_mu_B": 0, "Fermi levels at which our DFT code's HSE06 has it lowest of the charges that stayed at the defect, in eV over the valence edge of Si₀.₇₅Ge₀.₂₅ where that layer comes nearest, in a gap of 0.91 eV": [0.0, 0.45], "place": "2.1 Å into the Si₀.₇₅Ge₀.₂₅ from interface 1", "new_bonds_angstrom": {"Si84–Si98": 2.63, "Si85–Si98": 2.39, "Si90–O208": 1.63, "Si98–Ge103": 2.53}, "broken_bonds_angstrom": {"Si90–Si98": 3.17, "Si99–O208": 3.49}, "atoms_with_a_hole": [{"atom": "Si84", "which": "2.1 Å from the defect's centre", "place": "3.5 Å into the Si₀.₇₅Ge₀.₂₅ from interface 1", "bonds_angstrom": {"Si79": 2.344, "Si92": 2.356, "Si76": 2.389, "Si98": 2.63}, "iao_charge": -0.12, "Si 2p shift, eV": {"HSE06": -0.43, "r²SCAN": -0.45, "PBEsol": -0.38}, "parts_of_PBEsol's_shift_eV": {"initial_state": -0.34, "final_state": -0.04}, "change_eV": {"HSE06": -0.45, "r²SCAN": -0.47, "PBEsol": -0.4}, "parts_of_PBEsol's_change_eV": {"initial_state": -0.33, "final_state": -0.07}, "size_check_eV": 0.0}, {"atom": "Ge103", "which": "2.3 Å from the defect's centre", "place": "0.5 Å into the Si₀.₇₅Ge₀.₂₅ from interface 1", "bonds_angstrom": {"Si105": 2.389, "Si96": 2.439, "Si125": 2.485, "Si98": 2.529}, "iao_charge": -0.31, "Ge 2p shift, eV": {"HSE06": -0.06, "r²SCAN": -0.1, "PBEsol": -0.09}, "parts_of_PBEsol's_shift_eV": {"initial_state": -0.2, "final_state": 0.11}, "change_eV": {"HSE06": -0.2, "r²SCAN": -0.21, "PBEsol": -0.19}, "parts_of_PBEsol's_change_eV": {"initial_state": -0.2, "final_state": 0.01}, "size_check_eV": -0.04}, {"atom": "O203", "which": "2.4 Å from the defect's centre", "place": "0.4 Å into the Si₀.₇₅Ge₀.₂₅ from interface 1", "bonds_angstrom": {"Si123": 1.592, "Si98": 1.695}, "bond_angles_degrees": [161], "iao_charge": -0.94, "O 1s shift, eV": {"HSE06": -1.79, "r²SCAN": -1.78, "PBEsol": -1.71}, "parts_of_PBEsol's_shift_eV": {"initial_state": -0.57, "final_state": -1.14}, "change_eV": {"HSE06": -0.81, "r²SCAN": -0.82, "PBEsol": -0.76}, "parts_of_PBEsol's_change_eV": {"initial_state": -0.51, "final_state": -0.25}, "size_check_eV": -0.02}], "near_atoms_angstrom": {"Si98": [-0.22, -0.69, 0.44], "Si84": [-1.35, 0.91, -1.32], "O208": [-1.81, -1.27, 0.33], "Ge103": [1.0, 1.16, 1.67], "Si85": [1.13, -1.68, -1.26], "O203": [0.15, -1.74, 1.71], "Si96": [2.34, 2.34, 0.01], "Si80": [2.45, -0.36, -2.71], "Si79": [-0.28, 2.43, -2.75], "Si92": [-2.81, 2.38, -0.2], "Si90": [-2.74, -2.57, 0.02], "Si123": [0.75, -2.3, 3.07], "Si105": [-0.42, 2.73, 2.78], "Si76": [-2.84, -0.27, -2.77], "Si77": [-0.24, -3.0, -2.69], "Si94": [2.59, -3.17, -0.16], "Si87": [1.06, 3.76, -1.37]}, "PBEsol's initial-state changes of the near atoms' lines, with no hole, eV": {"Si98 2p": 0.41, "Si84 2p": -0.33, "O208 1s": -0.22, "Ge103 2p": -0.2, "Si85 2p": -0.32, "O203 1s": -0.51, "Si96 2p": 0.1, "Si80 2p": 0.04, "Si79 2p": -0.06, "Si92 2p": 0.32, "Si90 2p": 0.56, "Si123 2p": -0.27, "Si105 2p": -0.07, "Si76 2p": -0.13, "Si77 2p": -0.12, "Si94 2p": -0.05, "Si87 2p": 0.01}}, {"charge": "−1", "net_spin_moment_mu_B": 1, "hirshfeld_spins_in_dft's_HSE06": {"Si99": 0.56}, "Fermi levels at which our DFT code's HSE06 has it lowest of the charges that stayed at the defect, in eV over the valence edge of Si₀.₇₅Ge₀.₂₅ where that layer comes nearest, in a gap of 0.91 eV": [0.45, 0.91], "place": "2.1 Å into the Si₀.₇₅Ge₀.₂₅ from interface 1", "new_bonds_angstrom": {"Si84–Si98": 2.61, "Si85–Si98": 2.39, "Si90–O208": 1.62, "Si98–Ge103": 2.54}, "broken_bonds_angstrom": {"Si90–Si98": 3.21, "Si99–O208": 3.31}, "atoms_with_a_hole": [{"atom": "Si84", "which": "2.1 Å from the defect's centre", "place": "3.4 Å into the Si₀.₇₅Ge₀.₂₅ from interface 1", "bonds_angstrom": {"Si79": 2.343, "Si92": 2.354, "Si76": 2.392, "Si98": 2.615}, "iao_charge": -0.12, "Si 2p shift, eV": {"HSE06": -0.89, "r²SCAN": -0.87, "PBEsol": -0.75}, "parts_of_PBEsol's_shift_eV": {"initial_state": -0.72, "final_state": -0.03}, "change_eV": {"HSE06": -0.91, "r²SCAN": -0.9, "PBEsol": -0.77}, "parts_of_PBEsol's_change_eV": {"initial_state": -0.7, "final_state": -0.07}, "size_check_eV": 0.0}, {"atom": "Ge103", "which": "2.3 Å from the defect's centre", "place": "0.5 Å into the Si₀.₇₅Ge₀.₂₅ from interface 1", "bonds_angstrom": {"Si105": 2.39, "Si96": 2.437, "Si125": 2.482, "Si98": 2.54}, "iao_charge": -0.31, "Ge 2p shift, eV": {"HSE06": -0.47, "r²SCAN": -0.48, "PBEsol": -0.41}, "parts_of_PBEsol's_shift_eV": {"initial_state": -0.55, "final_state": 0.14}, "change_eV": {"HSE06": -0.6, "r²SCAN": -0.58, "PBEsol": -0.51}, "parts_of_PBEsol's_change_eV": {"initial_state": -0.55, "final_state": 0.04}, "size_check_eV": 0.01}, {"atom": "O203", "which": "2.4 Å from the defect's centre", "place": "0.4 Å into the Si₀.₇₅Ge₀.₂₅ from interface 1", "bonds_angstrom": {"Si123": 1.587, "Si98": 1.701}, "bond_angles_degrees": [163], "iao_charge": -0.94, "O 1s shift, eV": {"HSE06": -2.17, "r²SCAN": -2.14, "PBEsol": -2.03}, "parts_of_PBEsol's_shift_eV": {"initial_state": -0.92, "final_state": -1.11}, "change_eV": {"HSE06": -1.2, "r²SCAN": -1.18, "PBEsol": -1.07}, "parts_of_PBEsol's_change_eV": {"initial_state": -0.85, "final_state": -0.22}, "size_check_eV": 0.0}], "near_atoms_angstrom": {"Si98": [-0.2, -0.69, 0.41], "Si84": [-1.36, 0.92, -1.29], "O208": [-1.73, -1.37, 0.25], "Ge103": [1.01, 1.16, 1.66], "Si85": [1.17, -1.69, -1.27], "O203": [0.16, -1.71, 1.72], "Si96": [2.37, 2.33, 0.01], "Si79": [-0.27, 2.41, -2.73], "Si80": [2.49, -0.35, -2.7], "Si92": [-2.89, 2.31, -0.16], "Si90": [-2.72, -2.62, -0.01], "Si105": [-0.41, 2.73, 2.76], "Si123": [0.78, -2.29, 3.07], "Si76": [-2.83, -0.29, -2.74], "Si77": [-0.22, -3.01, -2.68], "Si94": [2.63, -3.18, -0.16], "Si87": [1.08, 3.75, -1.37]}, "PBEsol's initial-state changes of the near atoms' lines, with no hole, eV": {"Si98 2p": 0.06, "Si84 2p": -0.7, "O208 1s": -0.69, "Ge103 2p": -0.55, "Si85 2p": -0.65, "O203 1s": -0.85, "Si96 2p": -0.21, "Si79 2p": -0.31, "Si80 2p": -0.26, "Si92 2p": -0.28, "Si90 2p": 0.19, "Si105 2p": -0.37, "Si123 2p": -0.56, "Si76 2p": -0.41, "Si77 2p": -0.36, "Si94 2p": -0.36, "Si87 2p": -0.25}}], "agreement_of_the_functionals_on_the_changes": {"margin": 0.1, "all methods": {"on_each_atom's_sign": {"agree": 6, "disagree": 0}, "on_each_pair's_order": {"agree": 14, "disagree": 0, "too_close_to_tell": 1}}, "r²SCAN against HSE06": {"on_each_atom's_sign": {"agree": 6, "disagree": 0}, "on_each_pair's_order": {"agree": 14, "disagree": 0, "too_close_to_tell": 1}, "mean_difference": 0.00167, "mean_absolute_difference_as_percent_of_the_mean_size": 2.2, "mean_absolute_difference_in_changes_between_atoms_as_percent_of_their_mean_size": 4.7}, "PBEsol against HSE06": {"on_each_atom's_sign": {"agree": 6, "disagree": 0}, "on_each_pair's_order": {"agree": 14, "disagree": 0, "too_close_to_tell": 1}, "mean_difference": 0.0783, "mean_absolute_difference_as_percent_of_the_mean_size": 11.3, "mean_absolute_difference_in_changes_between_atoms_as_percent_of_their_mean_size": 14.1}}, "median minutes for one hole on 32 CPUs, with each functional starting from the last one's orbitals": {"PBEsol": 4.3, "r²SCAN": 5.2, "HSE06": 23.2}, "run_times": ["single points of the ground state in VASP, in PBEsol, then r²SCAN, then HSE06, 3 runs (207 to 208 atoms): 1,859 to 3,074 s each on 32 vCPUs (AMD EPYC).", "single points with a core hole in VASP, in PBEsol, then r²SCAN, then HSE06, 17 runs (207 to 208 atoms): 1,120 to 3,375 s each on 32 vCPUs (AMD EPYC, Intel Xeon)."]}